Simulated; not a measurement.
{"formula": "SrO2", "space_group": "Pnma", "property": "Seebeck coefficient against doping and temperature", "of": {"carriers": "holes"}, "method": {"name": "Boltzmann equation at a constant relaxation time, on r²SCAN's bands with spin–orbit coupling", "program": "The DFT code and BoltzTraP2 26.3.1", "known_error": "In our only tests with gaps over 1 eV in r²SCAN, on three oxides and TiCoSb, whose gaps reach 2.2 eV, it fell short of all 14 measured coefficients, typically by a third. Our checks add no k-points between the lines that a note describes, so a value can occasionally be off by several times what they show, above all where many bands cross near an edge, as in a supercell."}, "notes": ["Each mass is that of one parabolic band with as many holes and the same conductivity or Seebeck coefficient.", "The values without an axis are for grains of all orientations side by side.", "While one sign of carrier conducts, the coefficient depends on how the relaxation time changes with energy, and not on its length. The second set of values has scattering in proportion to the density of states, which in doped crystals missed measurements by more, nearly always falling short, and sometimes had the wrong sign.", "Doping only moves the Fermi level in the static crystal's bands, which is crude at 10²¹ per cm³. Phonon drag and polarons are left out, and whether the crystal can be so doped or so heated isn't calculated.", "The remaining notes are on the crystal's structure and ground state.", "The crystal's structure is within 0.1 Å of space group Immm.", "The gap in r²SCAN is typically 20 to 30% too narrow, by our tests."], "caution": "Some of these results are doubtful; see the notes after them.", "values": {"net_doping_per_cm3": [1e+18, 1e+19, 1e+20, 1e+21], "seebeck_coefficient_microvolt_per_K": {"300 K": [682, 485, 296, 147], "600 K": [805, 607, 410, 222], "900 K": [855, 656, 458, 264]}, "seebeck_coefficient_with_scattering_by_density_of_states_microvolt_per_K": {"300 K": [580, 382, 192, 61], "600 K": [706, 508, 312, 140], "900 K": [780, 582, 384, 199]}, "seebeck_coefficient_by_axis_microvolt_per_K": {"a": {"300 K": [689, 492, 302, 148], "600 K": [804, 606, 409, 220], "900 K": [853, 654, 456, 261]}, "b": {"300 K": [642, 445, 255, 112], "600 K": [781, 583, 387, 211], "900 K": [857, 658, 461, 272]}, "c": {"300 K": [691, 494, 305, 155], "600 K": [812, 613, 416, 227], "900 K": [856, 658, 460, 264]}}, "conductivity_over_relaxation_time_1e18_per_ohm_m_s": {"300 K": [0.018, 0.17, 1.7, 16], "600 K": [0.014, 0.14, 1.4, 13], "900 K": [0.012, 0.12, 1.2, 11]}, "conductivity_over_relaxation_time_by_axis_1e18_per_ohm_m_s": {"a": {"300 K": [0.022, 0.21, 2.1, 20], "600 K": [0.018, 0.18, 1.8, 17], "900 K": [0.015, 0.15, 1.5, 14]}, "b": {"300 K": [0.0088, 0.088, 0.83, 5.7], "600 K": [0.0053, 0.053, 0.52, 4.6], "900 K": [0.0042, 0.042, 0.42, 4.0]}, "c": {"300 K": [0.022, 0.22, 2.2, 21], "600 K": [0.019, 0.19, 1.9, 19], "900 K": [0.017, 0.16, 1.6, 16]}}, "fermi_level_below_the_valence_band_top_eV": {"300 K": [-0.13, -0.07, -0.01, 0.08], "600 K": [-0.34, -0.22, -0.1, 0.03], "900 K": [-0.57, -0.4, -0.22, -0.03]}, "conductivity_mass_in_electron_masses": {"300 K": [1.6, 1.6, 1.6, 1.8], "600 K": [2.0, 2.0, 2.0, 2.1], "900 K": [2.4, 2.4, 2.4, 2.5]}, "seebeck_mass_in_electron_masses": {"300 K": [4.3, 4.3, 4.6, 5.9], "600 K": [5.6, 5.6, 5.6, 5.8], "900 K": [5.5, 5.5, 5.5, 5.5]}, "highest_power_factor_over_relaxation_time_1e10_W_per_m_K2_s": {"300 K": 34, "600 K": 66, "900 K": 79}, "doping_at_that_power_factor_per_cm3": {"300 K": 1e+21, "600 K": 1e+21, "900 K": 1e+21}, "seebeck_coefficient_at_that_power_factor_microvolt_per_K": {"300 K": 147, "600 K": 222, "900 K": 264}, "gap_of_these_bands_eV": 2.74}, "structure": {"cell": {"a": 8.462, "b": 4.895, "c": 4.402}, "sites": [["Sr", "4c", 0.125, 0.25, 0.2428], ["O", "4c", 0.3706, 0.25, 0.5742], ["O", "4c", 0.3797, 0.25, 0.9137]], "relaxed_in": "r²SCAN", "starting_structure": "a calculated one from the Alexandria database"}, "ground_state": {"method": "r²SCAN", "program": "dft", "energy_above_hull_meV_per_atom": 23, "magnetic_order": "none"}, "notes_on_the_results": {"notes": ["The bands have a gap of 2.74 eV, against a gap of 2.74 eV without spin–orbit coupling.", "Within 0.3 eV of their top, the valence bands have maxima at the zone-boundary point k = (0, 0.5, 0) (one valley, shared by 2 bands) and at a point near k = (0, 0, 0.42) (2 valleys, 0.06 eV lower). Here k is in the reciprocal axes of the conventional cell. Valleys with a barrier of under 15 meV between them count as one. Where two bands cross, the interpolation can make the crossing look like a valley.", "The sums count the calculated bands' states within 1.2 eV of the band edges, with BoltzTraP2's limit on the Fermi function's argument (fd._FD_XMAX) set to 60. For the second set, our script finds the mean squared velocity at each energy in bins of 0.005 meV, on up to eight randomly shifted k-meshes.", "BoltzTraP2 interpolated the bands from 966 k-points that symmetry leaves distinct, and misses further points near the edges by about 2 meV. The crystal's lattice planes lie up to 8.5 Å apart, so each k-point near a band edge was put on a line of 12 across the zone, at right angles to those planes. As a check, the sums were repeated with lines of half as many, and with a Fourier series that is smoother from one line to the next, each time with other random shifts. That changes the given tables of Seebeck coefficients and conductivities by 3% or less, with a coefficient's size taken as at least 86 μV/K and at most 500.", "The highest power factor is sought among the dopings of 10¹⁷ to 10²¹ per cm³ that give the coefficient the carriers' own sign, and leave the Fermi level within 0.5 eV of the gap. At 300, 600 and 900 K it is still rising at one of those limits.", "The remaining notes are on the crystal's structure and ground state.", "The crystal's relaxation moved far from the starting structure.", "The crystal lies 23 meV per atom above another structure of this formula, one from OQMD in space group C2/c.", "Another structure of this formula, a measured one (COD 1010114) in space group I4/mmm, lies 13 meV per atom below the crystal."]}, "run_times": {"this_property": ["r²SCAN+SOC single point with band energies, 3 runs (12 atoms, 48 k-points): from 21 s (bands at 50 k-points) to 32 s (bands at 171 k-points) on 16 vCPUs (Intel Xeon), summing to 77 s.", "r²SCAN+SOC single point with band energies, 3 runs (12 atoms, 48 k-points, bands at 209 k-points): 61 s to 2.5 min each on 16 vCPUs (Intel Xeon), summing to 4.9 min.", "BoltzTraP2, band interpolation and Boltzmann transport, 3 runs (12 atoms, 12 bands): from 17 s (721 irreducible k-points) to 19 s (966 irreducible k-points) on 4 vCPUs (AMD EPYC), summing to 54 s.", "BoltzTraP2, band interpolation and search for valleys (12 atoms, 12 bands, 345 irreducible k-points): 4 s on 4 vCPUs (AMD EPYC).", "Together these used 1.7 vCPU-hours."]}}